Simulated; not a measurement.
{"formula": "Rb4K3F8", "space_group": "C2/m", "property": "electric field gradients and quadrupole couplings", "method": {"name": "r²SCAN", "program": "dft", "known_error": "In our tests on 74 crystals, none a known magnet or with a U, 83 quadrupole couplings lay typically 10% from the measured ones, but small ones can be far off, and in four salts with nearly degenerate d orbitals Fe's Mössbauer splittings were mostly 1.6 to 3 times too large."}, "notes": ["The gradients are for atoms at rest. Vzz is the tensor's principal value of largest size. A coupling is the size of eQVzz/h, for the isotope's tabulated quadrupole moment Q (Stone, IAEA, INDC(NDS)-0833, 2021). A site's number counts its element's sites in the structure's order.", "The gradients are those of the magnetic state, whose order, uneven filling of the orbitals or slight distortion can give a site a gradient or an asymmetry that the structure's symmetry forbids. Where it makes a site's atoms differ, the largest is given. An NQR line leaves out the hyperfine field of that order, which would split it.", "The remaining notes are on the crystal's structure and ground state.", "r²SCAN can give a metal moments that are too large, or that the real one lacks, and can choose the wrong order."], "caution": "Some of these results are doubtful; see the notes after them.", "structure": {"cell": {"a": 11.047, "b": 11.068, "c": 7.763, "beta": 134.59}, "sites": [["Rb", "2a", 0, 0, 0], ["Rb", "2d", 0, 0.5, 0.5], ["Rb", "4e", 0.25, 0.25, 0], ["K", "2b", 0, 0.5, 0], ["K", "4f", 0.25, 0.25, 0.5], ["F", "4g", 0, 0.2547, 0], ["F", "4h", 0, 0.2623, 0.5], ["F", "4i", 0.2666, 0, 0.5107], ["F", "4i", 0.2688, 0, 0.0254]], "relaxed_in": "r²SCAN", "starting_structure": "a calculated one from the Alexandria database"}, "values": {"sites": {"Rb1": {"Vzz_1e21_V_per_m2": -0.22, "asymmetry": 0.32, "isotope": "87Rb", "quadrupole_coupling_size_MHz": 0.7, "highest_NQR_line_MHz": 0.356}, "Rb2": {"Vzz_1e21_V_per_m2": 0.38, "asymmetry": 0.29, "isotope": "87Rb", "quadrupole_coupling_size_MHz": 1.21, "highest_NQR_line_MHz": 0.615}, "Rb3": {"Vzz_1e21_V_per_m2": 1.32, "asymmetry": 0.86, "isotope": "87Rb", "quadrupole_coupling_size_MHz": 4.27, "highest_NQR_line_MHz": 2.38}, "K1": {"Vzz_1e21_V_per_m2": 0.14, "asymmetry": 0.93, "Vzz_axis": "along b (towards a neighbouring F)", "isotope": "39K", "quadrupole_coupling_size_MHz": 0.208, "highest_NQR_line_MHz": 0.118}, "K2": {"Vzz_1e21_V_per_m2": 0.42, "asymmetry": 0.91, "Vzz_axis": "at 44° to its shortest bond (to F)", "isotope": "39K", "quadrupole_coupling_size_MHz": 0.618, "highest_NQR_line_MHz": 0.349}, "F1": {"Vzz_1e21_V_per_m2": -0.54, "asymmetry": 0.18}, "F2": {"Vzz_1e21_V_per_m2": 6.84, "asymmetry": 0.23}, "F3": {"Vzz_1e21_V_per_m2": 6.61, "asymmetry": 0.12}, "F4": {"Vzz_1e21_V_per_m2": 7.42, "asymmetry": 0.11}}}, "ground_state": {"method": "r²SCAN", "program": "dft", "energy_above_hull_meV_per_atom": 83, "magnetic_order": "ferromagnetic", "kind_of_order_is_decided_in_this_method": false}, "notes_on_the_results": {"notes": ["At Rb1, Rb2, Rb3, F1, F2, F3 and F4, a coarser mesh of k-points may change the gradient by up to a quarter, or by 0.04 × 10²¹ V/m² where it is small.", "Where the asymmetry is near 1, Vzz's sign and axis say little.", "The remaining notes are on the crystal's structure and ground state.", "The magnetic order is undecided, since the lowest states are too close to rank with confidence.", "The crystal's carriers and moments are those of holes in its anions' p bands. A functional without exact exchange spreads such holes too far, and so can a hybrid on the same symmetric structure. A real crystal would probably trap them, on single anions or in bonds between two, and not be a magnetic metal."]}, "run_times": {"this_property": ["r²SCAN single point with electric field gradients, 2 runs (15 atoms, spin-polarised): 2.0 min (300 k-points) and 2.7 min (8×8×8 k-mesh) on 16 vCPUs (Intel Xeon)."]}}